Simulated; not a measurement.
{"kind": "the pinning of a ferroelectric domain wall by a point defect", "material": "PbTiO₃", "phase": "the tetragonal perovskite (P4mm), whose non-polar parent is cubic", "condition": "on its own relaxed lattice", "wall": "head-to-tail 90° wall on (101)", "defect": "a vacancy of O, with a charge of +2", "site": "at (0.5, 0, 0.5) of the non-polar parent's cell", "method": "Plane-wave PAW DFT at 0 K, with no applied field and no zero-point energy, in our DFT code, whose builds are named with the runs below. The main method is r²SCAN+rVV10, on whose forces the structures were relaxed. The periodic cell has 260 sites and two walls, and is 37 Å long. Its vectors are held at the clean cell's for each place. The defect repeats every 9.6 Å along the wall, one to 89 Å², and every energy is for that area. A uniform background balances its charge, with no correction. Its images make a charged sheet, whose field can attract a wall that is more polarisable than a domain. One wall was put at 7 places, 1.4 Å apart. At each, the defect began on its own site, wherever the switching had carried that, and its diffusion wasn't searched. Deep in a domain the defect lies 10.0 Å or more from either wall. Each time DFT relaxed it, the learned potential PET-MAD then relaxed 11 shaken copies, and DFT tried the lowest other forms that it found, and those from the wall's other places, if any. These walls slide easily, so each was held in place by one weighted sum of the polar shifts about it, with steps that PET-MAD proposed, and the barriers are read from those seven energies, which makes them lower bounds. At the lowest place the wall was then let go. The values in r²SCAN, PBEsol, LDA and HSE06 are single points on the main method's structures, which tend to agree better than separate relaxations would. In one test such points' barriers in the LDA and HSE06 changed by 15 mJ/m² with the cell's length, which is more than this wall's whole barrier, so those aren't given. Our DFT code's energies are on a shifted 2×2×1 k-mesh, at a cutoff of 540 eV (510 in HSE06). Its search for lower electronic states was on for each of those points, which were closed shells, without spin.", "numerical_checks": "For 55 cases in AlN, GaN and ZnO, a cell of 1.5 or 2 times the area, with longer columns, changed 54 bindings by 0.012 eV on average (7% of their mean size, and 0.15 eV at most, though some under 0.04 eV rose by half or more), and one by 0.22 eV, or 46% (GaN's N vacancy with a charge of +3, which took another form in the wider cell). But the barrier through the defect, less the clean wall's, fell in 46 of the 47 that have one, on average by about 100% of its mean size, and in nine enough to change its sign. For three defects in PbTiO₃, at 2.25 times the area, those two changes were 27% and 87%. For six at HfO₂'s Pbca wall, at twice the area, they were 7% and 104%, and for a charged vacancy the second changed sign. At another of HfO₂'s (010) walls three bindings fell by 8 to 38%, most for a charged vacancy that had held the wall partway through a step. So barriers, and such bindings, hold only for the cell that is named. Other walls of fluorites, and the niobates, hadn't been compared so. In 16 cases VASP's bindings on the same structures differed by 4% on average. Three times as many shaken copies changed none of 15 defects in AlN, HfO₂ and PbTiO₃ by over 1 meV, but shakes can miss a lower form altogether. Only fluorites can have had such starts, and the method says if they did. ", "series": ["The head-to-tail 90° wall on (101), in PbTiO₃, on its own relaxed lattice, with a defect at (0.5, 0, 0.5) of the non-polar parent's cell, in a supercell of 260 sites, changing the defect"], "lab_check": "No measured barrier or binding energy was found, nor any directly measured wall energy, so those are unchecked. The check on walls' widths was missed. In the main method PbTiO₃'s 90° wall has a width 2ξ of 3.5 Å, against 10 to 15 Å imaged at room temperature (65 to 77% less), and its energy of 70 mJ/m² is 40% above an estimate from those images (both as quoted in arXiv:cond-mat/0109257). Its 180° wall on SrTiO₃'s lattice goes from −90% to +90% in 1.4 cells, against 2 to 3 (arXiv:2209.01912). BaTiO₃'s 90° wall couldn't be compared, since its unstrained tetragonal phase is unstable at 0 K. PbTiO₃'s c/a is 1.086 in the main method and 1.167 in plain r²SCAN, against 1.064 at room temperature (2 and 10% more; doi:10.1107/S2052520616005114). Fe paired with an oxygen vacancy pins walls more than Nb does, as the hardening of PZT suggests (PMC5458888).", "doubts": ["Some of these results are doubtful; see the notes after them."], "frame": "The wall lies in the xy plane, with the domain A above it and B below, and a step moves it upwards, so that B grows. From the non-polar parent, A's cations are shifted against its anions towards +x, and B's towards −x, and at a 90° wall both towards +z as well. A row is a line of atoms along x.", "meanings": "The binding energy is how far the lowest of the wall's places lies below the defect deep in the domain that it prefers. It's about zero or negative for a defect that repels the wall. The highest climb is the largest rise from any place to a later one as the wall passes, where steps beyond those calculated are taken to have the clean barrier.", "binding_energy_eV": {"r²SCAN+rVV10": 0.236, "r²SCAN": 0.252, "PBEsol": 0.226, "LDA": 0.273, "HSE06": 0.323}, "energy_deep_in_B_less_that_deep_in_A_eV": {"r²SCAN+rVV10": 0.001, "r²SCAN": 0.002, "PBEsol": 0.003, "LDA": 0.008, "HSE06": 0.008}, "clean_wall's_barrier_eV": {"r²SCAN+rVV10": 0.043, "r²SCAN": 0.047, "PBEsol": 0.047}, "highest_climb_to_pass_the_defect_upwards_and_downwards_eV": {"r²SCAN+rVV10": [0.28, 0.388], "r²SCAN": [0.301, 0.415], "PBEsol": [0.276, 0.362]}, "as_the_wall_passes": {"states": ["defect deep in A", "wall 4.3 Å below the defect", "wall 2.9 Å below the defect", "wall 1.5 Å below the defect", "wall 0.1 Å below the defect", "wall 1.3 Å above the defect", "wall 2.7 Å above the defect", "wall 4.2 Å above the defect", "defect deep in B"], "energies_eV": {"r²SCAN+rVV10": [0.0, 0.109, 0.151, 0.008, -0.176, -0.236, -0.127, -0.106, 0.001], "r²SCAN": [0.0, 0.116, 0.163, 0.014, -0.182, -0.252, -0.136, -0.113, 0.002], "PBEsol": [0.0, 0.095, 0.135, 0.008, -0.167, -0.226, -0.091, 0.003], "LDA": [0.0, 0.13, 0.037, -0.273, -0.101, 0.008], "HSE06": [0.0, 0.148, 0.067, -0.323, -0.127, 0.008]}}, "in_r²SCAN+rVV10": {"clean_wall_energy_mJ_per_m2": 69, "single_domain": {"lattice_Å": {"a": 3.875, "c": 4.21}, "change_of_polarisation_as_the_wall_passes_by_Berry_phases_µC_per_cm2": 142.2}, "deep_in_A": {"a vacancy of O": {"distances_of_the_nearest_counter_ions_from_the_empty_site_Å": [2.17, 2.17, 2.74, 2.77, 3.12, 3.25]}, "furthest_move_of_a_host_atom": "Pb, by 0.28 Å"}, "deep_in_B": {"a vacancy of O": {"distances_of_the_nearest_counter_ions_from_the_empty_site_Å": [2.17, 2.17, 2.72, 2.77, 3.14, 3.26]}, "furthest_move_of_a_host_atom": "Pb, by 0.27 Å"}, "at_the_lowest_of_the_wall's_places": {"a vacancy of O": {"distances_of_the_nearest_counter_ions_from_the_empty_site_Å": [2.17, 2.17, 2.68, 2.75, 3.16, 3.17]}, "furthest_move_of_a_host_atom": "O, by 0.37 Å"}}, "from_the_last_filled_level_to_the_first_empty_one_on_the_k-mesh_deep_in_A_deep_in_B_and_at_the_lowest_place_eV": {"r²SCAN+rVV10": [2.23, 2.23, 2.31], "HSE06": [3.12, 3.11, 3.21], "with_the_walls_and_no_defect": {"r²SCAN+rVV10": 2.36, "HSE06": 3.27}}, "structure_in_r²SCAN+rVV10": {"about": "The atoms within 3.9 Å of the defect at the lowest of the wall's places, in Å from it.", "atoms": ["Ti -0.226 -2.152 0.159", "Ti -0.225 2.153 0.159", "O 1.161 -1.644 1.256", "O 1.161 1.644 1.256", "O -1.263 -1.705 -1.385", "O -1.263 1.706 -1.385", "Pb 2.663 0.000 0.343", "Pb -0.116 0.000 -2.749", "O 1.490 -1.880 -1.422", "O 1.490 1.881 -1.422", "O -1.609 -1.970 1.361", "O -1.609 1.971 1.361", "Pb 0.164 0.000 3.151", "Pb -3.152 0.000 0.307"]}, "notes_on_the_results": {"doubts": ["The potential steps by 0.14 V at the wall, and the periodic cell distorts that, which can move this charged defect's energies by about 0.14 eV."]}, "run_times": ["r²SCAN+rVV10 relaxation of the unit cell in our DFT code, with starts or steps proposed by the learned potential PET-MAD, and its Berry phases (5 atoms): 31 s on 8 vCPUs (AMD EPYC).", "r²SCAN+rVV10 relaxations and elastic bands of a clean wall in our DFT code, with starts or steps proposed by the learned potential PET-MAD (65 atoms): 1,743 s on 8 vCPUs (AMD EPYC).", "r²SCAN+rVV10 single points in our DFT code, with a search for lower electronic states (65 atoms): 338 s on 8 vCPUs (AMD EPYC).", "r²SCAN+rVV10 relaxations of the clean wall in the defect's cell, in our DFT code, with starts or steps proposed by the learned potential PET-MAD (260 atoms): 1,475 s on 32 vCPUs (AMD EPYC).", "r²SCAN+rVV10 relaxations of the defect with the wall at one place, in our DFT code, with starts or steps proposed by the learned potential PET-MAD, 10 runs (259 atoms): 325 to 2,649 s each on 16 vCPUs (AMD EPYC, Intel Xeon).", "r²SCAN+rVV10 relaxations in our DFT code, where the defect's forms at the wall's places differed, from each other's (259 atoms): 1,905 s on 16 vCPUs (AMD EPYC).", "r²SCAN+rVV10 single points in our DFT code, with a search for lower electronic states, 2 runs (259 to 260 atoms): 1,454 to 3,312 s each on 16 vCPUs (AMD EPYC).", "r²SCAN single points in our DFT code, with a search for lower electronic states, 2 runs (259 to 260 atoms): 1,357 to 3,840 s each on 16 vCPUs (AMD EPYC).", "PBEsol single points in our DFT code, with a search for lower electronic states, 2 runs (259 to 260 atoms): 357 to 779 s each on 16 vCPUs (AMD EPYC).", "LDA single points in our DFT code, with a search for lower electronic states, 2 runs (259 to 260 atoms): 306 to 1,305 s each on 16 vCPUs (AMD EPYC, Intel Xeon).", "HSE06 single points in our DFT code, with a search for lower electronic states, 2 runs (259 to 260 atoms): 188 to 317 s each on one H200."]}